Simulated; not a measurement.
{"formula": "PbTcI6", "space_group": "C2/m", "property": "altermagnetism and spin splitting", "method": {"name": "r²SCAN+rVV10", "program": "dft", "known_error": "Its classing of a given order agreed with a second analysis for all 137 antiferromagnets in our tests, so it is as sure as the calculated order and structure."}, "notes": ["The values leave out spin–orbit coupling.", "The remaining notes are on the crystal's structure and ground state.", "Without a U, the gap in r²SCAN+rVV10 of a compound with moments on an open d shell can be several times too narrow.", "With spin–orbit coupling a gap in r²SCAN+rVV10 is usually too narrow, so it needn't be nearer the real one than the gap without.", "r²SCAN+rVV10 can choose the wrong magnetic order, or give one to a crystal that really has none."], "caution": "The crystal's structure or ground state is in some doubt; see the notes after the results.", "structure": {"cell": {"a": 9.004, "b": 11.116, "c": 7.774, "beta": 113.75}, "sites": [["Pb", "2a", 0, 0, 0], ["Tc", "2c", 0, 0, 0.5], ["I", "4i", 0.2725, 0, 0.4267], ["I", "8j", 0.133, 0.1759, 0.7661]], "relaxed_in": "r²SCAN+rVV10", "starting_structure": "a calculated one from the Alexandria database"}, "values": {"is_altermagnet": false, "largest_spin_moment_within_a_sphere_μB": 2.27}, "ground_state": {"method": "r²SCAN+rVV10", "program": "dft", "energy_above_hull_meV_per_atom": 68, "magnetic_order": "antiferromagnetic"}, "notes_on_the_results": {"notes": ["In the calculated order, spins are opposed in all of the Tc–Tc pairs at 7.15 Å and in all at 7.77 Å. The real crystal's pattern can be another.", "It isn't an altermagnet, since a translation takes one spin's atoms to the other's, which makes the two spins' bands the same at every k-point. None of the orders that were searched is one.", "The remaining notes are on the crystal's structure and ground state.", "The ground state's band edges weren't searched for again with spin–orbit coupling, so its gap with that may be too wide."]}}